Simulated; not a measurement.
{"formula": "Sr11(CN2)2N6", "space_group": "P4_2/mnm", "property": "relaxed structure and formation energy", "method": {"name": "r²SCAN", "program": "dft", "known_error": "On compounds other than oxides and halides in our tests, it missed measured formation enthalpies by 0.06 eV per atom and volumes by 1.6% on average. Its competing phases and elements may have used any of our builds. Put on one zero, their energies agreed within 0.13 meV per atom in nine of ten, but about one magnetic run in fifty ended in another state."}, "notes": ["A learned potential took the relaxation's first steps, and DFT finished it. No distortion of lower symmetry was looked for, except any that an order of spins or orbitals brings, so the crystal may be unstable against one.", "The hull is built from a list of measured and predicted phases of these elements, in the same method. Most of those were relaxed by a learned potential and then loosely by DFT, which in a few left the potential's cell as it was.", "A label such as Sr1 counts that element's sites, in the structure's order.", "Our list of phases has no other structure of this formula, so none was compared.", "The relaxed crystal is itself among the listed phases, one from the Materials Project."], "values": {"formation_energy_eV_per_atom": -0.807, "energy_above_hull_meV_per_atom": 0, "cohesive_energy_eV_per_atom": 4.41, "band_gap_eV": 0.87, "gap_is_direct": true, "least_direct_gap_eV": 0.87, "density_g_per_cm3": 4.1, "volume_Å3_per_atom": 19.87, "magnetic_order": "none", "dimensions_of_bonding": 3, "is_polar": false, "nearest_neighbours_Å": {"C–N": 1.23, "Sr–N": 2.45}, "neighbours": {"Sr1": "6 N (2 at 2.70 and 4 at 2.77 Å) [SrN₆ octahedron]", "Sr2": "6 N (2 at 2.59, 2 at 2.78 and 2 at 3.01 Å) [SrN₆ octahedron, uneven bonds, angles 88 to 97°]", "Sr3": "4 N (2 at 2.53, 1 at 2.62 and 1 at 2.95 Å) [SrN₄, with angles of 96, 99, 101 and 127°]", "Sr4": "5 N (1 at 2.45, 2 at 2.65 and 2 at 2.80 Å) [SrN₅ square pyramid]", "C": "2 N at 1.23 and 1.24 Å (180° apart)", "N1": "1 C at 1.24 Å and 5 Sr (1 at 2.70 and 4 at 2.80 Å)", "N2": "1 C at 1.23 Å and 4 Sr (2 at 2.78 and 2 at 2.95 Å)", "N3": "6 Sr (2 at 2.45, 2 at 2.59 and 2 at 2.77 Å)", "N4": "6 Sr (5 at 2.53 to 2.65 and 1 at 3.01 Å)"}, "shortest_distances_of_other_pairs_Å": {"Sr–Sr": 3.39}, "lowest_mixture_of_other_formulas": [{"formula": "Sr4(CN2)N2", "space_group": "Pnma", "share_of_atoms": 0.783, "formation_energy_eV_per_atom": -0.842, "structure_is_from": "the Materials Project"}, {"formula": "Sr2N", "space_group": "R-3m", "share_of_atoms": 0.13, "formation_energy_eV_per_atom": -0.683, "structure_is_from": "the Materials Project"}, {"formula": "SrN", "space_group": "C2/m", "share_of_atoms": 0.087, "formation_energy_eV_per_atom": -0.679, "structure_is_from": "the Materials Project"}], "energy_above_that_mixture_meV_per_atom": 0}, "structure": {"cell": {"a": 15.372, "c": 3.868}, "sites": [["Sr", "2a", 0, 0, 0], ["Sr", "4f", 0.1705, 0.1705, 0], ["Sr", "8i", 0.1185, 0.6118, 0], ["Sr", "8i", 0.2948, 0.4795, 0], ["C", "4g", 0.1813, 0.8187, 0], ["N", "4g", 0.1244, 0.8756, 0], ["N", "4g", 0.2379, 0.7621, 0], ["N", "4g", 0.4087, 0.5913, 0], ["N", "8i", 0.0328, 0.31, 0]], "relaxed_in": "r²SCAN", "before_relaxation": {"source": "a calculated one from the Materials Project", "space_group": "P4_2/mnm", "cell": {"a": 15.507, "c": 3.888}, "sites": [["Sr", "2a", 0, 0, 0], ["Sr", "4f", 0.1706, 0.1706, 0], ["Sr", "8i", 0.1181, 0.6106, 0], ["Sr", "8i", 0.2949, 0.4798, 0], ["C", "4g", 0.1818, 0.8182, 0], ["N", "4g", 0.1249, 0.8751, 0], ["N", "4g", 0.2383, 0.7617, 0], ["N", "4g", 0.4086, 0.5914, 0], ["N", "8i", 0.0321, 0.3103, 0]]}}, "notes_on_the_results": {"notes": ["Through its 4 to 6 N, each Sr shares edges with 3 to 12 Sr, and corners with 4 to 12 Sr (Sr–N–Sr 90 to 179°). That count leaves out C.", "The formation energy is relative to fcc Sr (ferromagnetic in r²SCAN, unlike the real metal; the moments lower that metal by about 8 meV per Sr atom), graphite and N₂ molecules.", "No moments survive from a start with parallel spins.", "The band gap is direct, at Γ.", "At its size, the gap in r²SCAN is typically 20 to 40% too narrow, by our tests, and can be under half the real one."]}, "run_times": {"relaxation_and_ground_state": ["The learned potential PET-MAD, first guess at the structure, which DFT may not use (46 atoms): 21 s on 4 vCPUs (AMD EPYC).", "r²SCAN single point, 2 runs (46 atoms): 17 s (40 k-points) and 21 s (12 k-points, spin-polarised) on 16 vCPUs (AMD EPYC).", "r²SCAN relaxation (46 atoms, 20 k-points, 6 steps): 29 s on 16 vCPUs (AMD EPYC).", "r²SCAN single point with band energies, 2 runs (46 atoms, 24 k-points): 18 s (bands at 3 k-points) and 37 s (bands at 42 k-points) on 16 vCPUs (AMD EPYC).", "Together these used 34 vCPU-minutes."]}}